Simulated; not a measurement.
{"formula": "Zr2MoO4(PO4)2", "space_group": "Pbcn", "property": "lattice thermal conductivity", "of": {"temperature_K": 300}, "method": {"name": "the phonons' Boltzmann equation with three-phonon, four-phonon and isotope scattering, and wave-like tunnelling between branches, on forces from r²SCAN", "program": "The DFT code, phono3py 4.13 and FourPhonon 1.3, with our own scripts for the force constants", "known_error": "In our tests near 300 K, some in PBEsol, crystals that were too anharmonic for this method or had imaginary modes came out at 0.3 to 4 times the measured value."}, "notes": ["The crystal is taken as perfectly ordered, and any mixing of its elements on one kind of site, as in a solid solution, would usually lower the conductivity, and greatly if their masses differ widely.", "An element's sites are numbered in the order in which the structure lists them.", "Wavevectors q are in the reciprocal axes of the conventional cell.", "The remaining notes are on the crystal's structure and ground state.", "In a wide-gap oxide of Ti, V, Nb, Ta, Mo or W, the gap in r²SCAN is typically 0 to 15% below the measured edge of absorption, by our tests."], "caution": "Some of these results are doubtful; see the notes after them.", "structure": {"cell": {"a": 12.383, "b": 9.231, "c": 9.392}, "sites": [["Zr", "8d", 0.1301, 0.2263, 0.0473], ["Mo", "4c", 0, 0.5377, 0.25], ["P", "8d", 0.1436, 0.1164, 0.3942], ["O", "8d", 0.0284, 0.1699, 0.4173], ["O", "8d", 0.0693, 0.3514, 0.8723], ["O", "8d", 0.0935, 0.4263, 0.1609], ["O", "8d", 0.1514, 0.0457, 0.9278], ["O", "8d", 0.1762, 0.141, 0.2382], ["O", "8d", 0.2202, 0.1992, 0.493]], "relaxed_in": "r²SCAN", "starting_structure": "a calculated one from the Materials Project"}, "values": {"conductivity_W_per_m_K": null}, "ground_state": {"method": "r²SCAN", "program": "dft", "energy_above_hull_meV_per_atom": 0, "magnetic_order": "none"}, "notes_on_the_results": {"notes": ["The conductivity isn't settled, since the calculation gives its phonons a mean width of 9.7% of their frequencies, which is too wide for the method, whose limit is 8%. That width may be the method's error, since the crystal has stiff bonds, with phonons up to 1213 cm⁻¹, and where such bonds swing, as in a molecular ion, this method can overstate four-phonon scattering. Without four-phonon scattering, whose calculated rates are unsure once they are so high, the mean width would be 3.6%. The fitted force constants give no imaginary phonon.", "The solution itself came to 1.03 W/(m K), as a mean over directions. That and the figures below may be far off, and count as no values. In our tests, crystals that were too anharmonic mostly came out at 0.4 to 0.9 times their measured conductivities, but CuI at 4 times. The force constants were fitted to the forces in 36 randomly displaced supercells, with Born charges found by perturbation theory with r²SCAN.", "By direction, the solution came to 0.95 W/(m K) along a, 1.06 along b and 1.06 along c. These values by direction aren't settled, since the mesh of phonons is too coarse for them.", "The heat capacity is 1.79 MJ/(m³ K). In displacements as large as classical thermal motion's, the cubic forces are 14% of the harmonic ones. The strongest bonds set that figure, which says little of a loosely held atom. Over all the modes, most of which carry little heat, the phonons' widths are on average 9.7% of their frequencies, and would be 3.6% without four-phonon scattering. Four-phonon collisions make 33% of the scattering of those that carry the heat.", "Half of the heat is carried by phonons below 84 cm⁻¹, and nine tenths below 337, in a spectrum that reaches 1213 and whose widest gap runs from 651 to 817. Half is carried by free paths of over 1.3 nm, in modes that hold 2.7% of the heat capacity. Half is carried by phonons that are faster than 1.8 km/s, and half by those that live longer than 0.82 ps. These medians follow whichever modes still carry the heat, so more scattering can raise them.", "By frequency, in steps of 50 cm⁻¹ from zero, the shares of the heat are 39, 16, 13, 8, 7, 4, 3, 3 and 1%, with 5% above 450. By branch, counted from the lowest at each wavevector, the first 6 carry 14, 16, 4, 3, 4 and 2%, and the other 198 together 58%.", "These are the 8 modes with the largest shares of the heat on this mesh of 75 wavevectors, each with its number of equivalent wavevectors, its frequency, speed and lifetime, and their joint share: branch 2 at q = (0, 1/5, 0), ×2, 26 cm⁻¹, 3.4 km/s, 9.3 ps, 5.8%; branch 1 at q = (0, 1/5, 0), ×2, 21 cm⁻¹, 3.0 km/s, 10 ps, 5.1%; branch 2 at q = (0, 0, 1/5), ×2, 27 cm⁻¹, 3.5 km/s, 5.6 ps, 3.7%; branch 1 at q = (0, 1/5, 1/5), ×4, 29 cm⁻¹, 2.8 km/s, 4.8 ps, 3.6%; branch 2 at q = (0, 1/5, 1/5), ×4, 31 cm⁻¹, 2.8 km/s, 3.5 ps, 2.6%; branch 3 at q = (1/3, 0, 0), ×2, 38 cm⁻¹, 3.1 km/s, 3.1 ps, 2.2%; branch 2 at q = (1/3, 0, 1/5), ×4, 37 cm⁻¹, 3.0 km/s, 2.1 ps, 2.1%; branch 5 at q = (0, 1/5, 0), ×2, 44 cm⁻¹, 5.2 km/s, 1.4 ps, 2.0%. The modes nearest Γ also stand for the longer waves that the mesh misses, so their shares, and those of the lowest frequencies, depend on the mesh. The four-phonon rates are sampled at random, so the lifetime and share of a mode that is scattered mostly that way can be far off.", "It would be 30% higher without four-phonon scattering, 1% higher with one isotope of each element, and the same by relaxation times, which treat every collision as resisting the flow. Tunnelling between modes gives 70% of it, or 0.71 W/(m K), which is left out of the shares of the heat above. Our own correction for the longest sound waves, which phono3py's mesh samples poorly, gives 4% of the conductivity. In grains of 100 nm, whose walls scatter every phonon, it is 1.01 W/(m K), or 98% as much. That includes 0.71 W/(m K) of tunnelling, which was calculated again with the walls' scattering added to the modes' widths. Of the heat in those grains, tunnelling aside, half is carried below 94 cm⁻¹ and nine tenths below 348, and the lowest three branches carry 30%. Tunnelling isn't calculated again for the mean values without four-phonon scattering and with one isotope of each element, but is held at 0.71 W/(m K).", "By the fitted force constants, the lowest optical mode at Γ is 28 cm⁻¹, with 90% of its kinetic energy on O (23% on O2 and 20% on O4); and the lowest mode of the waves that double the cell, at q = (1/2, 0, 1/2), is 32 cm⁻¹, with 60% of its kinetic energy on O (19% on O2), 19% on Zr and 15% on Mo. Under 40 cm⁻¹ the fit can be off by tens of cm⁻¹, and can hide a weak instability. A mode can be low because its atoms are heavy, so these shares needn't show which atom is held most loosely.", "At 300 K its phonons are strongly damped. Heat then also shifts their frequencies, which is left out, and can change the value by a third or more. The widths and the four-phonon share may be too high, and the conductivity too low, since the crystal has stiff bonds, with phonons up to 1213 cm⁻¹, and where such bonds swing, as in a molecular ion, this method can overstate four-phonon scattering.", "A separate calculation of its harmonic spectrum, by frozen waves, found no imaginary mode at its own wavevectors."]}, "run_times": {"this_property": ["Drawing of randomly displaced supercells: 7 s on 4 vCPUs (AMD EPYC).", "r²SCAN single point, 40 runs: from 19 s (204 atoms, 1 k-point) to 1.9 min (340 atoms, 2 k-points) on 16 vCPUs (AMD EPYC), summing to 33 min.", "r²SCAN DFPT permittivity and Born charges with their ground state (68 atoms, 8 k-points, further k-points of its own for the field's response): 77 s on 16 vCPUs (AMD EPYC).", "phono3py and FourPhonon, phonon Boltzmann transport with three-phonon scattering and randomly sampled four-phonon processes, after a fit of force constants to given forces (68 atoms, 75 three-phonon q-points): 18 min on 16 vCPUs (AMD EPYC).", "Together these used 14 vCPU-hours."]}}